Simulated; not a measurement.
{"formula": "Fe2VO3(PO4)", "space_group": "Cm", "property": "effective masses", "method": {"name": "r²SCAN+U without spin–orbit coupling or phonons, as the bare bands' conductivity masses, averaged over each edge's carriers at 300 K", "program": "The DFT code and BoltzTraP2 26.3.1"}, "notes": ["A carrier's mass is the harmonic mean over directions.", "The distance to the next band is the least at one k-point, among the states within 0.1 eV of the edge.", "A density-of-states mass is that of one band with both spins which would hold as many carriers.", "The moments are held in their order, which a real crystal may have lost at 300 K. Another order, even of nearly the same energy, can halve or double a heavy mass.", "These masses can depend strongly on the U, and with the same U two codes differed by a quarter in one of our tests. Real carriers in such a crystal may hop as small polarons, which are left out.", "Coordinates of k are in the reciprocal axes of the conventional cell.", "The remaining notes are on the crystal's structure and ground state.", "In our tests on oxides, the gap in r²SCAN with a U missed measured ones by 0.5 eV on average, and was about as often too wide as too narrow.", "r²SCAN+U can choose the wrong magnetic order, or give one to a crystal that really has none."], "caution": "Some of these results are doubtful; see the notes after them.", "structure": {"cell": {"a": 6.428, "b": 8.59, "c": 4.72, "beta": 101.43}, "sites": [["Fe", "4b", 0, 0.1916, 0], ["V", "2a", 0.2621, 0, 0.5944], ["P", "2a", 0.7341, 0, 0.4053], ["O", "2a", 0.1279, 0, 0.2471], ["O", "2a", 0.5303, 0, 0.533], ["O", "2a", 0.9165, 0, 0.6741], ["O", "4b", 0.2376, 0.3528, 0.2214], ["O", "4b", 0.2599, 0.1681, 0.7879]], "relaxed_in": "r²SCAN+U (U = 2.5 eV on Fe and 1 eV on V)", "starting_structure": "a calculated one from the Open Quantum Materials Database"}, "values": {"electron_mass_mₑ": 7.2, "electron_masses_by_direction_mₑ": {"along b": 3.8, "at 4° from a": 7.8, "at 4° from the normal to the ab plane": 40}, "electron_density_of_states_mass_mₑ": 4.9, "effective_density_of_conduction_states_at_300_K_per_cm3": 2.7e+20, "conduction_bottom_at": "zone-boundary point k = (0, 0, 0.5)", "distance_to_the_next_conduction_band_of_its_spin_eV": 0.25, "distance_to_the_conduction_bottom_of_the_other_spin_eV": 0.21, "hole_mass_mₑ": 6.2, "hole_masses_by_direction_mₑ": {"along b": 3.7, "at 2° from a": 5.3, "at 2° from the normal to the ab plane": 36}, "hole_density_of_states_mass_mₑ": 4.4, "effective_density_of_valence_states_at_300_K_per_cm3": 2.3e+20, "valence_top_at": "zone-boundary point k = (0, 1, 0.5)", "distance_to_the_next_valence_band_of_its_spin_eV": 0.32, "distance_to_the_valence_top_of_the_other_spin_eV": 1.16}, "ground_state": {"method": "r²SCAN+U", "program": "dft", "energy_above_hull_meV_per_atom": 20, "magnetic_order": "ferromagnetic", "kind_of_order_is_decided_in_this_method": false}, "notes_on_the_results": {"notes": ["The remaining notes are on the crystal's structure and ground state.", "The magnetic order is undecided, since the lowest states are too close to rank with confidence."], "on_the_method": {"known_error": "We have no test on magnets or on bands as narrow as its electrons' and holes', whose masses depend strongly on the functional and the U, and whose real carriers often hop as small polarons."}}, "run_times": {"this_property": ["r²SCAN+U single point with band energies, 4 runs (11 atoms, 384 k-points, spin-polarised): from 32 s (bands at 125 k-points) to 43 s (bands at 320 k-points) on 16 vCPUs (AMD EPYC), summing to 2.5 min.", "BoltzTraP2, band interpolation and Boltzmann transport (11 atoms, 6 bands, 383 irreducible k-points): 6 s on 4 vCPUs (AMD EPYC).", "Together these used 40 vCPU-minutes."]}}